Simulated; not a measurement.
{"formula": "CoPdRhS4", "space_group": "Imma", "property": "Bader charges", "method": {"name": "r²SCAN, with Bader's analysis of the density", "program": "our DFT code", "known_error": "In our tests on over 100 crystals, our DFT code's and VASP's mean charges of an element differed by 0.01 e in the median, and by about 0.3 e at most, in perchlorates, where our DFT code's match a calculation with all the electrons."}, "notes": ["Sites are numbered by element in the order of the structure's list, and are given only where an element's atoms differ by 0.05 e or more.", "A Bader charge is not an oxidation state: in a salt it's usually smaller, and in an alloy it also counts how the atoms share the space.", "Our own script averages the atoms' charges, and gives any maximum of the density on a bond between two like atoms of a non-metal or metalloid to those atoms.", "Electrons between the atoms, as in an electride, count as an atom's unless the density has a maximum there."], "values": {"mean_charges_e": {"Co": 0.78, "Pd": 0.34, "Rh": 0.58, "S": -0.42}, "charges_of_unlike_sites_e": {"S1": -0.45, "S2": -0.4}, "mean_basin_volumes_Å3": {"Co": 9.2, "Pd": 19.4, "Rh": 13.8, "S": 18.2}}, "structure": {"cell": {"a": 6.804, "b": 7.063, "c": 9.578}, "sites": [["Co", "4c", 0.25, 0.25, 0.25], ["Pd", "4e", 0, 0.25, 0.6322], ["Rh", "4a", 0, 0, 0], ["S", "8h", 0, 0.0374, 0.2451], ["S", "8i", 0.2268, 0.25, 0.0149]], "relaxed_in": "r²SCAN", "starting_structure": "a calculated one from the Alexandria database"}, "ground_state": {"method": "r²SCAN", "program": "our DFT code", "energy_above_hull_meV_per_atom": 45, "magnetic_order": "none"}, "run_times": {"this_property": ["Our DFT code, r²SCAN single point with Bader charges (14 atoms, 384 k-points): 17 s on 16 vCPUs (AMD EPYC)."]}}